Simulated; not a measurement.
{"formula": "LaAu5S4", "space_group": "P-1", "property": "band gap under pressure", "method": {"name": "r²SCAN, from cells of slightly less and more volume with the shape and atoms relaxed, at 0 K", "program": "dft", "known_error": "In our tests of r²SCAN on nine mostly stiff crystals without moments, the gap's dE/d ln V was on average 1.0 eV from the measured one and its dE/dP 7 meV per GPa, though a soft crystal's error per GPa can be many times that."}, "notes": ["The slopes leave out spin–orbit coupling, which can change them.", "The remaining notes are on the crystal's structure and ground state.", "The gap in r²SCAN is typically 20 to 30% too narrow, by our tests.", "With spin–orbit coupling a gap in r²SCAN is usually too narrow, so it needn't be nearer the real one than the gap without."], "caution": "Some of these results are doubtful; see the notes after them.", "structure": {"cell": {"a": 4.51, "b": 7.112, "c": 7.604, "alpha": 74.98, "beta": 88.55, "gamma": 86.12}, "sites": [["La", "1a", 0, 0, 0], ["Au", "1b", 0, 0, 0.5], ["Au", "2i", 0.1697, 0.5159, 0.7952], ["Au", "2i", 0.4412, 0.2674, 0.5114], ["S", "2i", 0.1875, 0.2289, 0.2496], ["S", "2i", 0.4939, 0.2425, 0.8207]], "relaxed_in": "r²SCAN", "starting_structure": "a calculated one from the Alexandria database"}, "values": {"gap_slope_with_pressure_meV_per_GPa": null, "gap_slope_with_log_volume_eV": null, "least_direct_gap_slope_with_log_volume_eV": null, "hydrostatic_bulk_modulus_GPa": 26.5}, "ground_state": {"method": "r²SCAN", "program": "dft", "energy_above_hull_meV_per_atom": 89, "band_gap_eV": 1.16, "band_gap_with_spin_orbit_eV": 1.05, "magnetic_order": "none"}, "notes_on_the_results": {"notes": ["With 2% less and more volume (steps of 0.02 in ln V), and the shape and atoms relaxed, the pressure changes by +0.60 and −0.46 GPa, which is a bulk modulus of 26.5 GPa. Each 1% of volume changes a by 0.36%, b by 0.72% and c by 0.14%, and the angles too.", "The r²SCAN gap changes by −57 meV when squeezed and by +38 meV when stretched. Those make no single slope. The squeezed side alone gives a dE/d ln V of 2.87 eV and the stretched side 1.90, and neither counts as a result.", "The least direct gap changes by −50 meV when squeezed and by +36 meV when stretched. Those make no single slope. The squeezed side alone gives a dE/d ln V of 2.48 eV and the stretched side 1.79, and neither counts as a result."]}, "run_times": {"this_property": ["r²SCAN relaxation in a fixed cell, 11 runs (10 atoms, 180 k-points): from 17 s (3 steps) to 31 s (5 steps) on 16 vCPUs (AMD EPYC), summing to 4.3 min.", "r²SCAN single point with band energies, 3 runs (10 atoms, 45 k-points): from 18 s (bands at 63 k-points) to 21 s (bands at 64 k-points) on 4 vCPUs (AMD EPYC), summing to 59 s.", "Together these used 74 vCPU-minutes."]}}